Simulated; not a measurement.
{"film": "amorphous In–Ga–Zn oxide (In:Ga:Zn = 3:2:1)", "defect": "an oxygen vacancy", "method": "Plane-wave PAW DFT in VASP 6.6.1, with the potentials In_d, Ga_d_GW, Zn, O and H, at 450 eV, in a periodic amorphous cell of about 72 metal atoms, made self-consistent at the one k-point (¼, ¼, ¼). Each run begins with a rough one in PBEsol, which in a charged cell gives a BRMIX warning, as it starts from neutral atoms. Every run is a single point at a structure that r²SCAN relaxed in our DFT code, in a cell that a learned potential had quenched. A defect's structure is a minimum from a search about one site. It needn't be the lowest there, nor its charge the stable one. The cell has one defect for about 100 O, and a uniform background cancels any charge. Its O are matched to the perfect film's by the least movement, which also names any vacant site, and a distance from the defect is from the nearest of that site and its H. r²SCAN and LAK are meta-GGAs, and HSE06 is a screened hybrid. A shift is a core electron's binding energy, as XPS sees it, less its element's mean in the perfect cell. An initial-state shift has no hole, and is that of the depth of r²SCAN's 1s level, for the metals too. A shift with the hole comes from the cost in total energy of taking an electron from one atom's O 1s, In 3d, Ga 2p or Zn 2p shell and out of the cell, while the valence electrons relax, without spin, and the atoms and the other core electrons are held. That cost less the 1s level's depth is set against its mean over eight O, or two atoms of that metal, drawn at random from the perfect cell, and the difference is added to the initial-state shift. A defect's cell is aligned with the perfect one on the levels of the half of the atoms that lie furthest from the defect. The atoms described are any hydroxyl's O, the nearest metal to any H on metal and, where electrons are trapped, the nearby metal or pair of metals whose spheres gain most s electrons in r²SCAN. Beside an H, those must also match the metals that hold the electrons in our DFT code. If that leaves no O or no metal, the most changed one is added, which is that within 4 Å whose 1s level the defect moves most, up or down. In, Ga and Zn count as bonded to O within 2.65, 2.35 and 2.5 Å, and to H within 2.45, 2.2 and 2.25, and H to O within 1.3.", "film's_making": "The film is modelled by 8 cubic, periodic and stoichiometric cells of 174 atoms, with no surface and no hydrogen of their own. A learned potential cooled each from a melt, at 10 K/ps from 1,900 to 700 K, at no pressure. r²SCAN relaxed the cells to zero pressure, though a cube keeps a shear stress of about 1 GPa, and aged them: it put a vacancy (neutral, and +2) or a proton at each O, or a hydride beside each metal atom, relaxed, undid that and relaxed again, and kept any form that was over 0.04 eV lower with no O–O or metal–metal bond. A wider search can still find lower ones. A sputtered or ALD film isn't made so, and its structure may differ.", "known_errors": "An initial-state shift can have the wrong sign beside a defect: in our first 450 or so defects, r²SCAN's hole added 0.4 to 1.0 eV at a hydroxyl, and took 0.3 to 1.0 eV from a metal with trapped electrons, 0.2 ± 0.1 from a hydride's metal and 0.1 ± 0.2 from an O beside a vacancy. Beside a charged defect that was alone, with no free carriers, the shifts would be roughly 0.2 eV higher for each positive charge and lower for each negative one, which can be 100% of them, and that isn't added. The few drawn atoms leave the zero of the shifts with a hole unsure by about 0.04 eV, or 8% of a shift of 0.5 eV. In five defects' cells, a cutoff of 600 eV or four k-points moved r²SCAN's shifts by at most 0.01 eV, or 2% of their mean size. Between gases, such shifts were within about 5% of those of PySCF with all electrons, though each metal had only two or three gases. No larger cell was tried, and no second code has repeated a film.", "lab_check": "Against hydroxyls' measured O 1s shifts in eight crystalline hydroxides and oxyhydroxides, r²SCAN's were 14% (0.16 eV) off on average, mostly too small, which passes our bar of 25%. LAK's and HSE06's were 12% off. In amorphous InGaZnO₄, ZnGa₂O₄ and ZnAl₂O₄, seven separations of O 1s from a metal's line, less the same in that metal's own oxide, were 92% (0.23 eV) off in r²SCAN, which misses that bar, though the sources themselves scatter by 0.1 to 0.3 eV. The shifts of metal–metal bonds in GaSe and InSe had the right sign and were 33% too small, but are too few for a test. No shift at a vacancy or a hydride was checked.", "series": "XPS shifts: oxygen vacancies in amorphous In–Ga–Zn oxide (In:Ga:Zn = 3:2:1)", "cell": {"name": "cell 7, site 111", "atoms_with_no_defect": "In36 Ga24 Zn12 O102", "side_Å": 13.07, "film's_density_g/cm³": 6.15}, "charge": "0", "metals_about_the_vacant_site_in_the_perfect_film": "In2Ga", "atoms_within_4_Å_of_the_defect_or_described_below,_by_their_numbers_in_this_cell,_xyz_in_Å": "the vacant site: 0.00 0.00 0.00; In 22: -0.02 0.05 1.46; In 19: 0.22 -0.91 -1.49; Ga 38: 0.06 2.06 -0.64; O 162: 0.89 2.12 1.09; O 155: -0.35 1.13 -2.28; O 140: 2.17 -0.04 1.62; O 116: -2.40 -1.57 0.56; O 141: 2.00 -2.19 -0.41; O 100: 0.20 -1.89 2.37; O 157: -1.86 0.83 2.30; O 113: -1.71 -1.27 -2.29; O 90: -1.47 3.02 -0.09; In 0: 2.36 -2.09 1.79; O 91: 1.28 3.10 -1.48; Ga 39: 2.96 1.66 1.40; Ga 44: -2.97 -1.93 -1.16; O 152: 1.63 -1.19 -3.13; In 13: -1.53 -3.10 1.76", "about_this_form": ["This form is a minimum in r²SCAN, but not in HSE06. Relaxing it in HSE06 in our DFT code led to another structure, with a move of 0.8 Å and a formation energy about 0.3 eV lower. All values here, HSE06's included, are at r²SCAN's structure.", "In r²SCAN this form's highest filled level lies 0.3 to 0.7 eV under the conduction edge. "], "atoms": [{"line": "O 1s of atom 155", "is": "the most changed O within 4 Å", "neighbours_(and_how_many_O_each_metal_has)": "Ga at 1.93 Å (4 O), In at 2.18 Å (6 O), In at 2.26 Å (4 O), In at 2.27 Å (6 O)", "from_the_defect_Å": 2.56, "in_the_perfect_film": "Ga at 2.07 Å (5 O), In at 2.13 Å (6 O), In at 2.16 Å (6 O), In at 2.27 Å (6 O)", "moved_from_there_Å": 0.21, "initial-state_shift_in_r²SCAN_eV": 0.07, "of_which_the_change_from_the_perfect_film_eV": 0.7, "shift_with_the_hole_eV": {"r²SCAN": -0.22, "LAK": -0.27, "HSE06": -0.25}}, {"line": "In 3d of atom 19", "is": "a metal with a share of the trapped electrons", "neighbours": "O at 2.12, 2.18, 2.26 and 2.45 Å; nearest metal Ga at 3.10 Å", "from_the_defect_Å": 1.76, "in_the_perfect_film": "O at 2.08, 2.11, 2.14, 2.27, 2.43 and 2.47 Å; nearest metal Ga at 3.12 Å", "moved_from_there_Å": 0.33, "s_electrons_gained_in_r²SCAN": 0.13, "initial-state_shift_in_r²SCAN_eV": 0.44, "of_which_the_change_from_the_perfect_film_eV": 0.34, "shift_with_the_hole_eV": {"r²SCAN": -0.23, "LAK": -0.23, "HSE06": -0.28}}, {"line": "In 3d of atom 22", "is": "a metal with a share of the trapped electrons", "neighbours": "O at 2.16, 2.16, 2.20 and 2.29 Å; nearest metal Ga at 2.91 Å", "from_the_defect_Å": 1.46, "in_the_perfect_film": "O at 2.15, 2.16, 2.19, 2.20, 2.23 and 2.29 Å; nearest metal Ga at 3.07 Å", "moved_from_there_Å": 0.71, "s_electrons_gained_in_r²SCAN": 0.1, "initial-state_shift_in_r²SCAN_eV": 0.31, "of_which_the_change_from_the_perfect_film_eV": 0.8, "shift_with_the_hole_eV": {"r²SCAN": -0.27, "LAK": -0.31, "HSE06": -0.31}}], "other_atoms_within_4_Å": {"columns": "the atom (and its neighbours), its distance from the defect in Å, its initial-state shift in r²SCAN, and the change in that from the perfect film, in eV", "rows": ["Ga 38 (4 O, was 5 O) 2.16 0.27 0.71", "O 162 (In2Ga2) 2.54 0.30 0.49", "O 140 (In2Ga) 2.71 -0.56 0.24", "O 116 (In2Ga) 2.92 -0.07 0.26", "O 141 (In3Ga) 3.00 0.64 0.00", "O 100 (In4) 3.04 0.14 0.06", "O 157 (In3Zn) 3.07 -0.15 0.27", "O 113 (In2Ga) 3.13 -0.28 0.13", "O 90 (In2GaZn) 3.36 0.35 0.23", "In 0 (6 O) 3.63 -0.08 0.01", "O 91 (In2Ga) 3.67 -0.70 0.22", "Ga 39 (5 O) 3.68 -0.08 0.16", "Ga 44 (4 O) 3.72 -0.32 0.15", "O 152 (In3Zn) 3.72 0.07 -0.05", "In 13 (6 O, was 5 O) 3.88 0.10 0.05"]}, "initial-state_shifts_in_r²SCAN_of_the_cell's_101_O": {"mean_change_from_the_perfect_film_of_the_11_within_4_Å_eV": 0.23, "greatest_eV": {"here": 0.67, "at_the_same_sites_in_the_perfect_film": 0.69}, "number_over_+0.8_eV": {"here": 0, "at_the_same_sites_in_the_perfect_film": 0}}, "mean_seconds_for_one_hole_on_16_vCPUs,_with_the_last_two_starting_from_r²SCAN's_orbitals": {"the start in PBEsol": 282, "r²SCAN": 475, "LAK": 587, "HSE06": 3119}, "run_times": ["r²SCAN ground state, with core levels and field gradients, in VASP, 2 runs (173 to 174 atoms): 624 to 1,096 s each on 16 vCPUs (Intel Xeon).", "single points with a core hole in r²SCAN, then LAK, then HSE06, in VASP, 3 runs (173 atoms): 3,554 to 5,959 s each on 16 vCPUs (AMD EPYC, Intel Xeon).", "LAK ground state, with core levels and field gradients, in VASP (173 atoms): 849 s on 16 vCPUs (AMD EPYC).", "HSE06 ground state, with core levels and field gradients, in VASP (173 atoms): 3,280 s on 16 vCPUs (Intel Xeon)."]}